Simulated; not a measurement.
{"formula": "La3CuIn3", "space_group": "C2/m", "property": "electric field gradients and quadrupole couplings", "method": {"name": "r²SCAN", "program": "dft", "known_error": "In our tests on 74 crystals, 83 quadrupole couplings of various elements lay typically 10% from the measured ones, and within 25% four times in five, though small ones can be far off."}, "notes": ["The gradients are for atoms at rest. Vzz is the tensor's principal value of largest size. A coupling is the size of eQVzz/h, for the isotope's tabulated quadrupole moment Q (Stone, IAEA, INDC(NDS)-0833, 2021). A site's number counts its element's sites in the structure's order.", "Spin–orbit coupling is left out, which can move the gradients at and beside In. In our tests it moved some heavy elements' by next to nothing, and Bi's in Bi₂Se₃ by over half."], "caution": "Some of these results are doubtful; see the notes after them.", "values": {"sites": {"La1": {"Vzz_1e21_V_per_m2": -5.81, "asymmetry": 0.28, "isotope": "139La", "quadrupole_coupling_size_MHz": 28.9, "highest_NQR_line_MHz": 6.15}, "La2": {"Vzz_1e21_V_per_m2": 3.41, "asymmetry": 0.81, "isotope": "139La", "quadrupole_coupling_size_MHz": 17.0, "highest_NQR_line_MHz": 3.38}, "La3": {"Vzz_1e21_V_per_m2": 7.49, "asymmetry": 0.27, "isotope": "139La", "quadrupole_coupling_size_MHz": 37.3, "highest_NQR_line_MHz": 7.93}, "Cu": {"Vzz_1e21_V_per_m2": 2.79, "asymmetry": 0.2, "Vzz_axis": "at 86° to its shortest bond (to In)", "isotope": "63Cu", "quadrupole_coupling_size_MHz": 14.8, "highest_NQR_line_MHz": 7.46}, "In1": {"Vzz_1e21_V_per_m2": 7.82, "asymmetry": 0.5, "isotope": "115In", "quadrupole_coupling_size_MHz": 146, "highest_NQR_line_MHz": 23.8}, "In2": {"Vzz_1e21_V_per_m2": 7.96, "asymmetry": 0.44, "isotope": "115In", "quadrupole_coupling_size_MHz": 149, "highest_NQR_line_MHz": 24.4}, "In3": {"Vzz_1e21_V_per_m2": -6.82, "asymmetry": 0.74, "isotope": "115In", "quadrupole_coupling_size_MHz": 127, "highest_NQR_line_MHz": 20.2}}}, "structure": {"cell": {"a": 11.524, "b": 4.78, "c": 16.032, "beta": 111.57}, "sites": [["La", "4i", 0.0129, 0, 0.2656], ["La", "4i", 0.1774, 0, 0.5805], ["La", "4i", 0.3391, 0, 0.8896], ["Cu", "4i", 0.3563, 0, 0.1059], ["In", "4i", 0.0952, 0, 0.9563], ["In", "4i", 0.303, 0, 0.2612], ["In", "4i", 0.4618, 0, 0.5774]], "relaxed_in": "r²SCAN", "starting_structure": "a guess, made by putting other elements into a known structure and scaling its cell"}, "ground_state": {"method": "r²SCAN", "program": "dft", "energy_above_hull_meV_per_atom": 46, "magnetic_order": "none"}, "notes_on_the_results": {"notes": ["By Löwdin's projections, Cu's d orbitals hold 9.72 electrons, and dxy + dx²−y² − (dxz + dyz)/2 − dz² is −0.01, with z along the axis of Vzz. These counts move charge from anions to cations, so they compare only between sites with like neighbours, and to about 0.03 electron. A positive imbalance makes Vzz more positive, but uneven p orbitals, which aren't counted, often outweigh it.", "At La1, La2, La3, In1, In2 and In3, a coarser mesh of k-points may change the gradient by up to a quarter, or by 0.04 × 10²¹ V/m² where it is small.", "Where the asymmetry is near 1, Vzz's sign and axis say little."]}, "run_times": {"this_property": ["r²SCAN single point with electric field gradients, 2 runs (14 atoms): 17 s (288 k-points) and 57 s (540 k-points) on 16 vCPUs.", "r²SCAN single point (14 atoms, 288 k-points): 45 s on 16 vCPUs (Intel Xeon).", "Together these used 32 vCPU-minutes."]}}